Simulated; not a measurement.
{"formula": "Sr11Mg2Si10", "space_group": "C2/m", "property": "orbital make-up of the electronic states", "method": {"name": "r²SCAN, with Löwdin's projections of the states", "program": "our DFT code", "known_error": "In our tests on 61 crystals, our DFT code and VASP agreed within 0.05 eV on a centre and 1 point on a share nine times in ten, but another choice of orbitals often changes a share by 10 to 60% of itself, and typically moves a centre by 0.1 eV, or by 0.3 for an early metal's d and 0.7 for a metal's p."}, "notes": ["Our DFT code projects the states on free atoms' orbitals, made orthogonal by Löwdin's method, and our own script averages over energy, so counts and shares are approximate.", "A shell's centre is the mean energy of the middle 80% of its filled states, over all its element's atoms, and its marks are the means around their 10% and 90% points. Its count includes its share of the bonds, so a formally empty shell has one too.", "Energies are from the Fermi level, and states are counted down to −17 eV. A shell may have gaps between its marks, so its centre is a mean and needn't be a level. Weight in a distant band can pull a mark far out, and the centre too.", "Densities of states are of both spins, and are converged to about 5%, except beside narrow peaks and in dips. Those at the Fermi level are averaged over about 0.1 eV, so beside a steep edge they take in its tail.", "The rest of the states lies in shells that aren't named, such as most elements' outer s, or in no orbital, as between the atoms. Most metals' empty p shells aren't projected on, so their neighbours' counts and shares take in part of that weight.", "The empty d shell of Sr is projected on for the shares, and not for the counts.", "The d shell of Sr is wide enough to take in part of the neighbours' states, so its weight at the Fermi level can be too high.", "The remaining notes are on the crystal's structure and ground state.", "r²SCAN can give a metal moments that are too large, or that the real one lacks, and can choose the wrong order."], "structure": {"cell": {"a": 19.695, "b": 4.759, "c": 14.872, "beta": 112.09}, "sites": [["Sr", "2a", 0, 0, 0], ["Sr", "4i", 0.0717, 0, 0.4424], ["Sr", "4i", 0.1441, 0, 0.7162], ["Sr", "4i", 0.294, 0, 0.6223], ["Sr", "4i", 0.3425, 0, 0.8955], ["Sr", "4i", 0.4828, 0, 0.1971], ["Mg", "4i", 0.2801, 0, 0.0828], ["Si", "4i", 0.1113, 0, 0.2366], ["Si", "4i", 0.1433, 0, 0.9297], ["Si", "4i", 0.2398, 0, 0.2532], ["Si", "4i", 0.3307, 0, 0.4205], ["Si", "4i", 0.4544, 0, 0.4163]], "relaxed_in": "r²SCAN", "starting_structure": "a calculated one from the Materials Project"}, "values": {"filled_shells": {"Si 3p": {"electrons_per_atom": 3.8, "centre_eV": -2.12, "lower_mark_eV": -4.9, "upper_mark_eV": -0.8}}, "states_at_the_fermi_level_per_eV_per_atom": 0.14, "mean_states_per_eV_per_atom_in_ranges_from_the_fermi_level": {"−1.5 to 0 eV": 0.52, "−0.3 to 0 eV": 0.11, "0 to 0.3 eV": 0.18, "0 to 1.5 eV": 0.51}, "shares_at_the_fermi_level_percent": {"Sr 4d": 58, "Si 3p": 31, "the rest": 11}, "states_at_the_fermi_level_per_eV_per_atom_of_its_element": {"Sr 4d": 0.17, "Si 3p": 0.1}}, "ground_state": {"method": "r²SCAN", "program": "our DFT code", "energy_above_hull_meV_per_atom": 6, "magnetic_order": "ferromagnetic", "kind_of_order_is_decided_in_this_method": false}, "notes_on_the_results": {"notes": ["Within 1.5 eV of the Fermi level the density of states, per eV and atom and averaged over about 0.1 eV, is highest (0.97) at −1.00 eV. It stays above half of that from −1.98 to −0.78 eV. Within 1.5 eV of the Fermi level it is lowest (0.10) at −0.15 eV."]}, "run_times": {"this_property": ["Our DFT code, r²SCAN single point with density of states, 2 runs (23 atoms, 8×8×8 k-mesh, 15×15×15 k-mesh for the density of states, spin-polarised): 15 to 18 min each on 16 vCPUs (AMD EPYC).", "Of these, the runs added for the analysis of the shells (methods run: r²SCAN) used 4.1 vCPU-hours.", "Of these, the runs added for the analysis of the Fermi level (methods run: r²SCAN) used 4.9 vCPU-hours.", "A calculation may also rest on runs that weren't added for it."]}}